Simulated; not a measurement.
{"formula": "NH4LaCl4", "space_group": "I4_1/a", "property": "spin–orbit splittings at the band edges", "method": {"name": "r²SCAN with spin–orbit coupling", "program": "dft", "known_error": "In our tests on 11 semiconductors with no atom heavier than tellurium, r²SCAN's split-off energies were typically 5% under the measured ones (in Carrier and Wei, arXiv:cond-mat/0403409), while its gaps are usually too narrow, and its spin splittings have had only one test against measurement (Sakano et al., arXiv:1205.3005)."}, "notes": ["The bands, and so the gap, were made self-consistent with spin–orbit coupling, with no atom moved.", "The crystal has an inversion, which with time reversal keeps every level twofold, so no band's spins are split.", "Coordinates of k are in the reciprocal axes of the conventional cell.", "The remaining notes are on the crystal's structure and ground state.", "The gap in r²SCAN is typically 20 to 30% too narrow, by our tests."], "values": {"r²SCAN_gap_without_the_coupling_eV": 4.11, "r²SCAN_gap_with_the_coupling_eV": 4.03, "valence_top_at": "Γ", "conduction_bottom_at": "zone-boundary point k = (0.5, 0, 0.5)", "valence_spin_splitting_meV": 0, "valence_spin_splitting_coefficient_α_eV_Å": 0, "conduction_spin_splitting_meV": 0, "conduction_spin_splitting_coefficient_α_eV_Å": 0}, "structure": {"origin_choice": 2, "cell": {"a": 7.209, "c": 13.753}, "sites": [["N", "4a", 0, 0.25, 0.125], ["H", "16f", 0.081, 0.1661, 0.1677], ["La", "4b", 0, 0.25, 0.625], ["Cl", "16f", 0.2218, -0.0048, 0.5046]], "relaxed_in": "r²SCAN", "starting_structure": "a calculated one from the Open Quantum Materials Database"}, "ground_state": {"method": "r²SCAN", "program": "dft", "energy_above_hull_meV_per_atom": 20, "magnetic_order": "none"}, "notes_on_the_results": {"notes": ["Without the coupling, neither edge is a threefold level that lies clear of the other bands, so no split-off energy is given."]}, "run_times": {"this_property": ["r²SCAN+SOC single point with band energies (20 atoms, 32 k-points, with a search for the band edges over many further k-points): 11 s on 16 vCPUs (Intel Xeon)."]}}